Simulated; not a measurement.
{"series": "A free film of a compound in the phase monoclinic (P2₁/c) with (-111) faces, 6 layers of cations thick, at its crystal's own lattice, bare, doped with 1 × (1 Al for the host's cation and 1 interstitial H) in the cell", "what_changes": "the compound", "about": "These values are gathered from the members' own records, and the series may have further members that aren't given here. A pair of members is compared in the methods that have both. The methods disagree on it if two put it in opposite orders, each by more than any stated margin, and it's otherwise too close to tell if one is within that margin. Signs are counted likewise. A percentage is null where the mean size is within the margin. Agreement between methods doesn't show that they're right.", "quantities": [{"quantity": "the segregation energy from the middle to the top layer, in eV for each atom of the first-named dopant", "methods_and_checks": ["Single points, in VASP unless another code is named, on r²SCAN+rVV10 structures that the learned potential PET-MAD searched, at 0 K with static nuclei. One-shot HSE06 is HSE06's energy and levels on r²SCAN+rVV10's orbitals, without self-consistency. Each member is in the lowest form that was found to keep its phase and its dopants' depth, and their sites in those needn't be alike. r²SCAN+rVV10's segregation energies, against 4 estimated from annealed surfaces (Y in ZrO2 and Al2O3, Ca in MgO and Mg in Al2O3): 143% off on average (our mark is 50%), and 3 are too large in size; 4 of 4 have the right sign. This missed our marks. Their trends across dopants, and the solution energies, are unchecked. A search with twice the effort, from another seed, found a lower form, by over 0.05 eV a cell, in 3 of 35 of the dopants' depths that keep their phase. The largest gain was 1.05 eV a cell, or 70% of their mean solution energy."], "members": [{"member": "HfO2", "r²SCAN+rVV10": -1.322, "r²SCAN": -1.318, "PBEsol": -1.21, "LDA": -1.226, "one-shot HSE06": -1.355}, {"member": "ZrO2", "r²SCAN+rVV10": -1.223, "r²SCAN": -1.222, "PBEsol": -1.126, "LDA": -1.139, "one-shot HSE06": -1.282}], "agreement": {"margin": 0.03, "all methods": {"on_each_member's_sign": {"agree": 2, "disagree": 0}, "on_each_pair's_order": {"agree": 1, "disagree": 0}}, "r²SCAN against r²SCAN+rVV10": {"on_each_member's_sign": {"agree": 2, "disagree": 0}, "on_each_pair's_order": {"agree": 1, "disagree": 0}, "mean_difference": 0.0025, "mean_absolute_difference_as_percent_of_the_mean_size": 0.2, "mean_absolute_difference_in_changes_between_members_as_percent_of_their_mean_size": 3.0}, "PBEsol against r²SCAN+rVV10": {"on_each_member's_sign": {"agree": 2, "disagree": 0}, "on_each_pair's_order": {"agree": 1, "disagree": 0}, "mean_difference": 0.105, "mean_absolute_difference_as_percent_of_the_mean_size": 8.2, "mean_absolute_difference_in_changes_between_members_as_percent_of_their_mean_size": 15.2}, "LDA against r²SCAN+rVV10": {"on_each_member's_sign": {"agree": 2, "disagree": 0}, "on_each_pair's_order": {"agree": 1, "disagree": 0}, "mean_difference": 0.09, "mean_absolute_difference_as_percent_of_the_mean_size": 7.1, "mean_absolute_difference_in_changes_between_members_as_percent_of_their_mean_size": 12.1}, "one-shot HSE06 against r²SCAN+rVV10": {"on_each_member's_sign": {"agree": 2, "disagree": 0}, "on_each_pair's_order": {"agree": 1, "disagree": 0}, "mean_difference": -0.046, "mean_absolute_difference_as_percent_of_the_mean_size": 3.6, "mean_absolute_difference_in_changes_between_members_as_percent_of_their_mean_size": 26.3}}}, {"quantity": "the segregation energy from the middle to the second layer, in eV for each atom of the first-named dopant", "methods_and_checks": ["Single points, in VASP unless another code is named, on r²SCAN+rVV10 structures that the learned potential PET-MAD searched, at 0 K with static nuclei. One-shot HSE06 is HSE06's energy and levels on r²SCAN+rVV10's orbitals, without self-consistency. Each member is in the lowest form that was found to keep its phase and its dopants' depth, and their sites in those needn't be alike. r²SCAN+rVV10's segregation energies, against 4 estimated from annealed surfaces (Y in ZrO2 and Al2O3, Ca in MgO and Mg in Al2O3): 143% off on average (our mark is 50%), and 3 are too large in size; 4 of 4 have the right sign. This missed our marks. Their trends across dopants, and the solution energies, are unchecked. A search with twice the effort, from another seed, found a lower form, by over 0.05 eV a cell, in 3 of 35 of the dopants' depths that keep their phase. The largest gain was 1.05 eV a cell, or 70% of their mean solution energy."], "members": [{"member": "HfO2", "r²SCAN+rVV10": -0.264, "r²SCAN": -0.254, "PBEsol": -0.23, "LDA": -0.234, "one-shot HSE06": -0.255}, {"member": "ZrO2", "r²SCAN+rVV10": -0.241, "r²SCAN": -0.232, "PBEsol": -0.21, "LDA": -0.205, "one-shot HSE06": -0.226}], "agreement": {"margin": 0.03, "all methods": {"on_each_member's_sign": {"agree": 2, "disagree": 0}, "on_each_pair's_order": {"agree": 0, "disagree": 0, "too_close_to_tell": 1}}, "r²SCAN against r²SCAN+rVV10": {"on_each_member's_sign": {"agree": 2, "disagree": 0}, "on_each_pair's_order": {"agree": 0, "disagree": 0, "too_close_to_tell": 1}, "mean_difference": 0.0095, "mean_absolute_difference_as_percent_of_the_mean_size": 3.8, "mean_absolute_difference_in_changes_between_members_as_percent_of_their_mean_size": null}, "PBEsol against r²SCAN+rVV10": {"on_each_member's_sign": {"agree": 2, "disagree": 0}, "on_each_pair's_order": {"agree": 0, "disagree": 0, "too_close_to_tell": 1}, "mean_difference": 0.0325, "mean_absolute_difference_as_percent_of_the_mean_size": 12.9, "mean_absolute_difference_in_changes_between_members_as_percent_of_their_mean_size": null}, "LDA against r²SCAN+rVV10": {"on_each_member's_sign": {"agree": 2, "disagree": 0}, "on_each_pair's_order": {"agree": 0, "disagree": 0, "too_close_to_tell": 1}, "mean_difference": 0.033, "mean_absolute_difference_as_percent_of_the_mean_size": 13.1, "mean_absolute_difference_in_changes_between_members_as_percent_of_their_mean_size": null}, "one-shot HSE06 against r²SCAN+rVV10": {"on_each_member's_sign": {"agree": 2, "disagree": 0}, "on_each_pair's_order": {"agree": 0, "disagree": 0, "too_close_to_tell": 1}, "mean_difference": 0.012, "mean_absolute_difference_as_percent_of_the_mean_size": 4.8, "mean_absolute_difference_in_changes_between_members_as_percent_of_their_mean_size": null}}}, {"quantity": "the segregation energy from the second to the top layer, in eV for each atom of the first-named dopant", "methods_and_checks": ["Single points, in VASP unless another code is named, on r²SCAN+rVV10 structures that the learned potential PET-MAD searched, at 0 K with static nuclei. One-shot HSE06 is HSE06's energy and levels on r²SCAN+rVV10's orbitals, without self-consistency. Each member is in the lowest form that was found to keep its phase and its dopants' depth, and their sites in those needn't be alike. r²SCAN+rVV10's segregation energies, against 4 estimated from annealed surfaces (Y in ZrO2 and Al2O3, Ca in MgO and Mg in Al2O3): 143% off on average (our mark is 50%), and 3 are too large in size; 4 of 4 have the right sign. This missed our marks. Their trends across dopants, and the solution energies, are unchecked. A search with twice the effort, from another seed, found a lower form, by over 0.05 eV a cell, in 3 of 35 of the dopants' depths that keep their phase. The largest gain was 1.05 eV a cell, or 70% of their mean solution energy."], "members": [{"member": "HfO2", "r²SCAN+rVV10": -1.058, "r²SCAN": -1.065, "PBEsol": -0.98, "LDA": -0.992, "one-shot HSE06": -1.1}, {"member": "ZrO2", "r²SCAN+rVV10": -0.981, "r²SCAN": -0.991, "PBEsol": -0.916, "LDA": -0.934, "one-shot HSE06": -1.057}], "agreement": {"margin": 0.03, "all methods": {"on_each_member's_sign": {"agree": 2, "disagree": 0}, "on_each_pair's_order": {"agree": 1, "disagree": 0}}, "r²SCAN against r²SCAN+rVV10": {"on_each_member's_sign": {"agree": 2, "disagree": 0}, "on_each_pair's_order": {"agree": 1, "disagree": 0}, "mean_difference": -0.0085, "mean_absolute_difference_as_percent_of_the_mean_size": 0.8, "mean_absolute_difference_in_changes_between_members_as_percent_of_their_mean_size": 3.9}, "PBEsol against r²SCAN+rVV10": {"on_each_member's_sign": {"agree": 2, "disagree": 0}, "on_each_pair's_order": {"agree": 1, "disagree": 0}, "mean_difference": 0.0715, "mean_absolute_difference_as_percent_of_the_mean_size": 7.0, "mean_absolute_difference_in_changes_between_members_as_percent_of_their_mean_size": 16.9}, "LDA against r²SCAN+rVV10": {"on_each_member's_sign": {"agree": 2, "disagree": 0}, "on_each_pair's_order": {"agree": 1, "disagree": 0}, "mean_difference": 0.0565, "mean_absolute_difference_as_percent_of_the_mean_size": 5.5, "mean_absolute_difference_in_changes_between_members_as_percent_of_their_mean_size": 24.7}, "one-shot HSE06 against r²SCAN+rVV10": {"on_each_member's_sign": {"agree": 2, "disagree": 0}, "on_each_pair's_order": {"agree": 1, "disagree": 0}, "mean_difference": -0.059, "mean_absolute_difference_as_percent_of_the_mean_size": 5.8, "mean_absolute_difference_in_changes_between_members_as_percent_of_their_mean_size": 44.2}}}, {"quantity": "the solution energy in the middle, against the dopants' and the host's own compounds and free H2O at 0 K, in eV for each atom of the first-named dopant", "methods_and_checks": ["Single points, in VASP unless another code is named, on r²SCAN+rVV10 structures that the learned potential PET-MAD searched, at 0 K with static nuclei. One-shot HSE06 is HSE06's energy and levels on r²SCAN+rVV10's orbitals, without self-consistency. Each member is in the lowest form that was found to keep its phase and its dopants' depth, and their sites in those needn't be alike. r²SCAN+rVV10's segregation energies, against 4 estimated from annealed surfaces (Y in ZrO2 and Al2O3, Ca in MgO and Mg in Al2O3): 143% off on average (our mark is 50%), and 3 are too large in size; 4 of 4 have the right sign. This missed our marks. Their trends across dopants, and the solution energies, are unchecked. A search with twice the effort, from another seed, found a lower form, by over 0.05 eV a cell, in 3 of 35 of the dopants' depths that keep their phase. The largest gain was 1.05 eV a cell, or 70% of their mean solution energy."], "members": [{"member": "HfO2", "r²SCAN+rVV10": 1.113, "r²SCAN": 1.132, "PBEsol": 1.049, "LDA": 0.958, "one-shot HSE06": 1.227}, {"member": "ZrO2", "r²SCAN+rVV10": 1.102, "r²SCAN": 1.117, "PBEsol": 1.055, "LDA": 0.979, "one-shot HSE06": 1.217}], "agreement": {"margin": 0.03, "all methods": {"on_each_member's_sign": {"agree": 2, "disagree": 0}, "on_each_pair's_order": {"agree": 0, "disagree": 0, "too_close_to_tell": 1}}, "r²SCAN against r²SCAN+rVV10": {"on_each_member's_sign": {"agree": 2, "disagree": 0}, "on_each_pair's_order": {"agree": 0, "disagree": 0, "too_close_to_tell": 1}, "mean_difference": 0.017, "mean_absolute_difference_as_percent_of_the_mean_size": 1.5, "mean_absolute_difference_in_changes_between_members_as_percent_of_their_mean_size": null}, "PBEsol against r²SCAN+rVV10": {"on_each_member's_sign": {"agree": 2, "disagree": 0}, "on_each_pair's_order": {"agree": 0, "disagree": 0, "too_close_to_tell": 1}, "mean_difference": -0.0555, "mean_absolute_difference_as_percent_of_the_mean_size": 5.0, "mean_absolute_difference_in_changes_between_members_as_percent_of_their_mean_size": null}, "LDA against r²SCAN+rVV10": {"on_each_member's_sign": {"agree": 2, "disagree": 0}, "on_each_pair's_order": {"agree": 0, "disagree": 0, "too_close_to_tell": 1}, "mean_difference": -0.139, "mean_absolute_difference_as_percent_of_the_mean_size": 12.6, "mean_absolute_difference_in_changes_between_members_as_percent_of_their_mean_size": null}, "one-shot HSE06 against r²SCAN+rVV10": {"on_each_member's_sign": {"agree": 2, "disagree": 0}, "on_each_pair's_order": {"agree": 0, "disagree": 0, "too_close_to_tell": 1}, "mean_difference": 0.115, "mean_absolute_difference_as_percent_of_the_mean_size": 10.3, "mean_absolute_difference_in_changes_between_members_as_percent_of_their_mean_size": null}}}, {"quantity": "the solution energy in the top layer, against the dopants' and the host's own compounds and free H2O at 0 K, in eV for each atom of the first-named dopant", "methods_and_checks": ["Single points, in VASP unless another code is named, on r²SCAN+rVV10 structures that the learned potential PET-MAD searched, at 0 K with static nuclei. One-shot HSE06 is HSE06's energy and levels on r²SCAN+rVV10's orbitals, without self-consistency. Each member is in the lowest form that was found to keep its phase and its dopants' depth, and their sites in those needn't be alike. r²SCAN+rVV10's segregation energies, against 4 estimated from annealed surfaces (Y in ZrO2 and Al2O3, Ca in MgO and Mg in Al2O3): 143% off on average (our mark is 50%), and 3 are too large in size; 4 of 4 have the right sign. This missed our marks. Their trends across dopants, and the solution energies, are unchecked. A search with twice the effort, from another seed, found a lower form, by over 0.05 eV a cell, in 3 of 35 of the dopants' depths that keep their phase. The largest gain was 1.05 eV a cell, or 70% of their mean solution energy."], "members": [{"member": "HfO2", "r²SCAN+rVV10": -0.209, "r²SCAN": -0.186, "PBEsol": -0.161, "LDA": -0.268, "one-shot HSE06": -0.128}, {"member": "ZrO2", "r²SCAN+rVV10": -0.121, "r²SCAN": -0.105, "PBEsol": -0.071, "LDA": -0.159, "one-shot HSE06": -0.065}], "agreement": {"margin": 0.03, "all methods": {"on_each_member's_sign": {"agree": 2, "disagree": 0}, "on_each_pair's_order": {"agree": 1, "disagree": 0}}, "r²SCAN against r²SCAN+rVV10": {"on_each_member's_sign": {"agree": 2, "disagree": 0}, "on_each_pair's_order": {"agree": 1, "disagree": 0}, "mean_difference": 0.0195, "mean_absolute_difference_as_percent_of_the_mean_size": 11.8, "mean_absolute_difference_in_changes_between_members_as_percent_of_their_mean_size": 8.0}, "PBEsol against r²SCAN+rVV10": {"on_each_member's_sign": {"agree": 2, "disagree": 0}, "on_each_pair's_order": {"agree": 1, "disagree": 0}, "mean_difference": 0.049, "mean_absolute_difference_as_percent_of_the_mean_size": 29.7, "mean_absolute_difference_in_changes_between_members_as_percent_of_their_mean_size": 2.3}, "LDA against r²SCAN+rVV10": {"on_each_member's_sign": {"agree": 2, "disagree": 0}, "on_each_pair's_order": {"agree": 1, "disagree": 0}, "mean_difference": -0.0485, "mean_absolute_difference_as_percent_of_the_mean_size": 29.4, "mean_absolute_difference_in_changes_between_members_as_percent_of_their_mean_size": 23.9}, "one-shot HSE06 against r²SCAN+rVV10": {"on_each_member's_sign": {"agree": 2, "disagree": 0}, "on_each_pair's_order": {"agree": 1, "disagree": 0}, "mean_difference": 0.0685, "mean_absolute_difference_as_percent_of_the_mean_size": 41.5, "mean_absolute_difference_in_changes_between_members_as_percent_of_their_mean_size": 28.4}}}, {"quantity": "the change in the top's vacuum level over the bottom's, with the dopants in the top layer, in eV", "methods_and_checks": ["Single points, in VASP unless another code is named, on r²SCAN+rVV10 structures that the learned potential PET-MAD searched, at 0 K with static nuclei. One-shot HSE06 is HSE06's energy and levels on r²SCAN+rVV10's orbitals, without self-consistency. Each member is in the lowest form that was found to keep its phase and its dopants' depth, and their sites in those needn't be alike. It hasn't been checked against measurements. A search with twice the effort, from another seed, found a lower form, by over 0.05 eV a cell, in 3 of 35 of the dopants' depths that keep their phase. The largest gain was 1.05 eV a cell, or 70% of their mean solution energy. A doped film often has several nearly tied forms, and which is lowest can change the vacuum's step by 1 eV, or as much as its whole size."], "members": [{"member": "HfO2", "r²SCAN+rVV10": -0.3, "r²SCAN": -0.29, "PBEsol": -0.29, "LDA": -0.31}, {"member": "ZrO2", "r²SCAN+rVV10": -0.21, "r²SCAN": -0.21, "PBEsol": -0.22, "LDA": -0.23}], "agreement": {"margin": 0.05, "all methods": {"on_each_member's_sign": {"agree": 2, "disagree": 0}, "on_each_pair's_order": {"agree": 1, "disagree": 0}}, "r²SCAN against r²SCAN+rVV10": {"on_each_member's_sign": {"agree": 2, "disagree": 0}, "on_each_pair's_order": {"agree": 1, "disagree": 0}, "mean_difference": 0.005, "mean_absolute_difference_as_percent_of_the_mean_size": 2.0, "mean_absolute_difference_in_changes_between_members_as_percent_of_their_mean_size": 11.1}, "PBEsol against r²SCAN+rVV10": {"on_each_member's_sign": {"agree": 2, "disagree": 0}, "on_each_pair's_order": {"agree": 1, "disagree": 0}, "mean_difference": 0.0, "mean_absolute_difference_as_percent_of_the_mean_size": 3.9, "mean_absolute_difference_in_changes_between_members_as_percent_of_their_mean_size": 22.2}, "LDA against r²SCAN+rVV10": {"on_each_member's_sign": {"agree": 2, "disagree": 0}, "on_each_pair's_order": {"agree": 1, "disagree": 0}, "mean_difference": -0.015, "mean_absolute_difference_as_percent_of_the_mean_size": 5.9, "mean_absolute_difference_in_changes_between_members_as_percent_of_their_mean_size": 11.1}}}]}